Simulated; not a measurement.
{"formula": "Y3PN5", "space_group": "I4/mcm", "property": "phonon spectrum", "method": {"name": "harmonic phonons by finite displacements in r²SCAN", "program": "Our DFT code for the forces and phonopy 4.13 for the interpolation, with our own scripts for the force constants and sums", "known_error": "In our tests of r²SCAN, 11 of 136 crystals with a measured structure had an imaginary mode, and in 7 crystals whose lowest mode was at 20i to 73i cm⁻¹, VASP's lay within 9 cm⁻¹ of it."}, "notes": ["The force constants are from frozen waves at 4 distinct wavevectors, on a superlattice that is at least 12 Å across.", "The electrons are smeared by 0.15 eV, which weakens any anomaly that comes from the Fermi surface.", "The zone's boundary is listed only where a wave doubles the cell.", "The k-points can move a metal's low modes far: in our tests a denser mesh raised one by half in one metal, and made a large imaginary one real in another.", "The spectrum is that of this magnetic state, and weak moments that the real metal lacks could hide an instability.", "The dispersion's lines are in the reciprocal axes of the conventional cell, and run from Γ up to the wave that doubles the primitive cell. A point with * is interpolated, which is least sure for the lowest branches, and can make a real mode imaginary.", "A negative frequency is an imaginary one.", "Wavevectors q are in the reciprocal axes of the conventional cell."], "caution": "Some of these results are doubtful; see the notes after them.", "values": {"has_imaginary_modes": true, "most_imaginary_frequency_cm-1": -111, "most_imaginary_at": "q = (0, 0, 1)", "highest_frequency_cm-1": 981, "optical_frequencies_at_gamma_cm-1": [75, 88, 88, 101, 116, 116, 152, 166, 166, 167, 190, 194, 201, 217, 217, 221, 227, 227, 232, 232, 235, 245, 245, 257, 281, 286, 290, 290, 306, 341, 405, 463, 463, 482, 491, 491, 528, 538, 549, 549, 565, 570, 570, 881, 881, 921, 921, 929, 929, 948, 963], "frequencies_at_zone_boundary_cm-1": {"q = (0, 0, 1)": [-111, 93, 93, 106, 110, 114, 114, 126, 126, 150, 155, 155, 168, 180, 185, 185, 190, 191, 210, 210, 210, 239, 239, 239, 239, 246, 249, 301, 318, 318, 324, 346, 378, 419, 442, 452, 452, 498, 509, 524, 524, 534, 534, 538, 562, 562, 885, 885, 901, 927, 927, 932, 950, 970], "q = (1/2, 1/2, 0)": [65, 83, 88, 89, 95, 108, 111, 119, 139, 143, 146, 148, 167, 177, 184, 187, 192, 193, 210, 212, 214, 218, 223, 234, 252, 265, 279, 298, 306, 314, 323, 330, 366, 372, 433, 458, 481, 488, 507, 523, 535, 540, 544, 562, 563, 570, 896, 896, 902, 907, 911, 932, 942, 981], "q = (1/2, 0, 1/2)": [82, 82, 88, 88, 92, 92, 121, 121, 133, 133, 159, 159, 169, 169, 179, 179, 187, 187, 204, 204, 216, 216, 233, 233, 241, 241, 260, 260, 302, 302, 312, 312, 395, 395, 468, 468, 471, 471, 492, 492, 514, 514, 554, 554, 567, 567, 888, 888, 912, 912, 914, 914, 959, 959]}, "dispersion_cm-1": {"(ζ, 0, 0)": {"ζ = 0": [0, 0, 0, 75, 88, 88, 101, 116, 116, 152, 166, 166, 167, 190, 194, 201, 217, 217, 221, 227, 227, 232, 232, 235, 245, 245, 257, 281, 286, 290, 290, 307, 341, 405, 463, 463, 482, 491, 491, 528, 538, 549, 549, 565, 570, 570, 881, 881, 921, 921, 929, 929, 948, 963], "ζ = 1/2*": [22, 80, 82, 90, 95, 97, 106, 135, 139, 149, 153, 159, 160, 168, 176, 182, 188, 193, 199, 214, 215, 216, 219, 224, 241, 257, 264, 266, 291, 297, 326, 330, 352, 417, 456, 460, 480, 480, 488, 499, 508, 521, 550, 557, 563, 569, 884, 890, 908, 908, 917, 927, 946, 966], "ζ = 1": [-111, 93, 93, 106, 110, 114, 114, 126, 126, 150, 155, 155, 168, 180, 185, 185, 190, 191, 210, 210, 210, 239, 239, 239, 239, 246, 249, 301, 318, 318, 324, 346, 378, 419, 442, 452, 452, 498, 509, 524, 524, 534, 534, 538, 562, 562, 885, 885, 901, 927, 927, 932, 950, 970]}, "(ζ, ζ, 0)": {"ζ = 0": [0, 0, 0, 75, 88, 88, 101, 116, 116, 152, 166, 166, 167, 190, 194, 201, 217, 217, 221, 227, 227, 232, 232, 235, 245, 245, 257, 281, 286, 290, 290, 307, 341, 405, 463, 463, 482, 491, 491, 528, 538, 549, 549, 565, 570, 570, 881, 881, 921, 921, 929, 929, 948, 963], "ζ = 1/4*": [55, 66, 80, 83, 87, 91, 107, 118, 133, 152, 155, 163, 176, 177, 185, 189, 192, 200, 209, 212, 219, 220, 227, 236, 248, 253, 269, 285, 286, 293, 301, 313, 335, 430, 445, 470, 475, 485, 489, 506, 518, 551, 552, 559, 560, 577, 886, 888, 911, 914, 917, 925, 952, 966], "ζ = 1/2": [65, 83, 88, 89, 95, 108, 111, 119, 139, 143, 146, 148, 167, 177, 184, 187, 192, 193, 210, 212, 214, 218, 223, 234, 252, 265, 279, 298, 306, 314, 323, 330, 366, 372, 433, 458, 481, 488, 507, 523, 535, 540, 544, 562, 563, 570, 896, 896, 902, 907, 911, 932, 942, 981]}, "(0, 0, ζ)": {"ζ = 0": [0, 0, 0, 75, 88, 88, 101, 116, 116, 152, 166, 166, 167, 190, 194, 201, 217, 217, 221, 227, 227, 232, 232, 235, 245, 245, 257, 281, 286, 290, 290, 307, 341, 405, 463, 463, 482, 491, 491, 528, 538, 549, 549, 565, 570, 570, 881, 881, 921, 921, 929, 929, 948, 963], "ζ = 1/2*": [64, 64, 82, 86, 94, 102, 102, 118, 118, 140, 151, 161, 161, 167, 191, 192, 199, 199, 219, 221, 221, 227, 227, 237, 244, 244, 280, 291, 302, 311, 311, 320, 343, 424, 459, 459, 460, 501, 501, 511, 527, 546, 546, 553, 566, 566, 884, 884, 910, 925, 927, 927, 950, 968], "ζ = 1": [-111, 93, 93, 106, 110, 114, 114, 126, 126, 150, 155, 155, 168, 180, 185, 185, 190, 191, 210, 210, 210, 239, 239, 239, 239, 246, 249, 301, 318, 318, 324, 346, 378, 419, 442, 452, 452, 498, 509, 524, 524, 534, 534, 538, 562, 562, 885, 885, 901, 927, 927, 932, 950, 970]}}, "density_of_states": {"bin_width_cm-1": 50, "percent_of_modes": [0, 9, 9, 15, 14, 7, 7, 2, 2, 8, 7, 6, 0, 0, 0, 0, 0, 4, 8, 3], "percent_imaginary": 0.4}, "mean_frequency_cm-1": null, "zero_point_energy_meV_per_atom": null, "vibrational_entropy_J_per_K_mol_atoms": null, "isochoric_heat_capacity_J_per_K_mol_atoms": null}, "structure": {"cell": {"a": 6.454, "c": 10.536}, "sites": [["Y", "4a", 0, 0, 0.25], ["Y", "8h", 0.1796, 0.6796, 0], ["P", "4b", 0, 0.5, 0.25], ["N", "4c", 0, 0, 0], ["N", "16l", 0.1389, 0.6389, 0.348]], "relaxed_in": "r²SCAN", "starting_structure": "a calculated one from the Alexandria database"}, "ground_state": {"method": "r²SCAN", "program": "our DFT code", "energy_above_hull_meV_per_atom": 139, "magnetic_order": "ferromagnetic"}, "notes_on_the_results": {"notes": ["The imaginary modes weren't calculated again with more k-points, although too few can make one where the bands are steep.", "There are imaginary modes at 1 of the 4 wavevectors that were calculated. The lowest calculated mode is 111i cm⁻¹ at the zone-boundary point q = (0, 0, 1). It has 99% of its kinetic energy on N. N moves furthest. So in r²SCAN the crystal would distort at 0 K, but that functional can invent such a mode in a magnetic metal. In our test it gave a stable ferromagnet (hcp Co) a mode of about 250i cm⁻¹ in two codes, where PBEsol has a real one at 266 cm⁻¹.", "The sums over the modes don't count as values, since they need every mode to be real. With every imaginary mode, which is 0.4% of all, taken as a real one of the same size, the sums over the zone give a mean frequency of 376 cm⁻¹, a zero-point energy of 70.0 meV per atom, and at 298 K an entropy of 20.6 and a heat capacity of 18.7 J/(K·mol of atoms). The lowest gap in the spectrum runs from 577 to 881 cm⁻¹.", "The forces are those of its calculated ferromagnetic order at 0 K.", "The remaining notes are on the crystal's structure and ground state.", "DFT often gives a metal weak moments that the real one lacks, so this one's may not be real."]}, "run_times": {"this_property": ["Our DFT code, r²SCAN single point, 42 runs (spin-polarised): from 27 s (18 atoms, 8×8×8 k-mesh) to 9.5 min (36 atoms, 256 k-points) on 16 vCPUs, summing to 2.4 h.", "phonopy, phonon spectrum and thermal properties from given force constants (18 atoms): 3 s on 4 vCPUs (AMD EPYC).", "phonopy, phonon density of states from given force constants (18 atoms): 3 s on 4 vCPUs (AMD EPYC).", "phonopy, phonon dispersion from given force constants (18 atoms): 2 s on 4 vCPUs (AMD EPYC).", "Together these used 38 vCPU-hours."]}}